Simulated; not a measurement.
{"formula": "ZrIr4Zn2Ga", "space_group": "P4/mmm", "property": "plasma frequency and Fermi velocity", "method": {"name": "r²SCAN", "program": "The DFT code and BoltzTraP2 26.3.1", "known_error": "In our tests on 28 metals, its plasma frequencies missed the measured ones by 13% in the median and were mostly too high, most of all in the magnets Fe and FeSn, at 1.7 and 2.6 times the measured."}, "notes": ["BoltzTraP2 interpolated the bands from 396 irreducible k-points. The sums over the Fermi surface are at 300 K, without spin–orbit coupling. The plasma frequency is Drude's, unscreened. All electrons are taken to have one mean free path λ, which isn't calculated. Correlations that make electrons heavier are left out."], "structure": {"cell": {"a": 4.315, "c": 6.273}, "sites": [["Zr", "1a", 0, 0, 0], ["Ir", "4i", 0, 0.5, 0.2655], ["Zn", "1b", 0, 0, 0.5], ["Zn", "1c", 0.5, 0.5, 0], ["Ga", "1d", 0.5, 0.5, 0.5]], "relaxed_in": "r²SCAN", "starting_structure": "a calculated one from the Open Quantum Materials Database"}, "values": {"plasma_frequency_eV": 4.9, "rms_fermi_velocity_1e5_m_per_s": 8.68, "resistivity_times_mean_free_path_1e-16_ohm_m2": 18.1, "lowest_plasma_frequency_eV": 4.71, "highest_plasma_frequency_eV": 5.27, "resistivity_times_mean_free_path_along_best_axis_1e-16_ohm_m2": 15.6, "resistivity_times_mean_free_path_along_worst_axis_1e-16_ohm_m2": 19.6}, "ground_state": {"method": "r²SCAN", "program": "dft", "energy_above_hull_meV_per_atom": 10, "magnetic_order": "none"}, "notes_on_the_results": {"notes": ["The plasma frequency is 4.71 eV in the ab plane and 5.27 along c, with a root mean square of 4.90. On their own k-mesh, these sums have 0.18 states per eV and atom at the Fermi level.", "The resistivity times λ is 19.6 × 10⁻¹⁶ Ω m² in the ab plane and 15.6 along c, with a harmonic mean of 18.1."]}, "run_times": {"this_property": ["r²SCAN single point with band energies, 2 runs (8 atoms, 392 k-points): 17 s (bands at 75 k-points) and 17 s (bands at 168 k-points) on 4 vCPUs (AMD EPYC).", "r²SCAN single point with band energies, 3 runs (8 atoms, 392 k-points): from 10 s (bands at 396 k-points) to 11 s (bands at 320 k-points) on 16 vCPUs (AMD EPYC), summing to 31 s.", "BoltzTraP2, band interpolation and Boltzmann transport, 3 runs (8 atoms, 7 bands): from 11 s (75 irreducible k-points) to 15 s (396 irreducible k-points) on 4 vCPUs (AMD EPYC), summing to 37 s.", "Together these used 13 vCPU-minutes."]}}